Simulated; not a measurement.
{"formula": "CaNiIn2", "space_group": "Cmcm", "property": "phonon-limited electrical resistivity", "method": {"name": "Harmonic phonons and their coupling to the electrons by linear response in r²SCAN, without spin–orbit coupling, and then the Boltzmann equation, whose result our own script scales to the converged plasma energy", "program": "dft", "known_error": "In our tests it gave 0.35 to 1.6 times the measured resistivities of 37 compounds, and typically 0.85 times."}, "notes": ["The mesh of phonons stands for a supercell 13 Å wide. The electrons' smearing of 0.4 eV, with which the phonons were calculated, can hide a weak charge-density wave. For the sums over the Fermi surface, the phonons and their coupling were interpolated onto a much denser mesh.", "The resistivity that is given without an axis is the inverse of the conductivity's mean over directions, the mean free path is a mean too, and the plasma energy a root mean square.", "In our tests on 20 superconductors, λ in r²SCAN was typically 1.5 times the value inferred from experiment."], "caution": "Some of these results are doubtful; see the notes after them.", "structure": {"cell": {"a": 4.315, "b": 10.465, "c": 7.549}, "sites": [["Ca", "4c", 0, 0.0599, 0.25], ["Ni", "4c", 0, 0.7817, 0.25], ["In", "8f", 0, 0.3484, 0.0528]], "relaxed_in": "r²SCAN", "starting_structure": "a calculated one from the Materials Project"}, "values": {"resistivity_300K_microohm_cm": 15, "resistivity_by_axis_300K_microohm_cm": {"a": 15, "b": 25, "c": 10}, "resistivity_rise_300K_percent_per_K": 0.35, "resistivity_77K_microohm_cm": 2.8, "resistivity_of_8nm_wire_along_best_of_three_axes_300K_microohm_cm": 22, "current_weighted_mean_free_path_300K_nm": 10, "drude_lifetime_300K_fs": 15, "electronic_thermal_conductivity_by_wiedemann_franz_300K_W_per_m_K": 49, "plasma_energy_eV": 4.6, "plasma_energy_by_axis_eV": {"a": 4.7, "b": 3.7, "c": 5.5}, "root_mean_square_fermi_speed_1e6_m_per_s": 0.62, "states_of_both_spins_at_fermi_level_per_eV_per_atom": 0.46, "electron_phonon_coupling_lambda": 0.28, "transport_electron_phonon_coupling": 0.27, "phonon_energy_below_which_half_of_the_transport_coupling_lies_meV": 13, "phonon_energy_below_which_half_of_the_resistivity_at_77K_lies_meV": 11}, "ground_state": {"method": "r²SCAN", "program": "dft", "energy_above_hull_meV_per_atom": 2, "magnetic_order": "none"}, "notes_on_the_results": {"notes": ["In μΩ cm, the resistivity is 1207 times the transport coupling, λ_tr, over the square of the plasma energy in eV, times 0.97 for how fully 300 K excites the phonons, and times 1.00 for the rest: the current favours the states that scatter least, and the bands change within kT of the Fermi level. The rise with temperature and the value at 77 K are by Ziman's formula, which at 77 K lay 10 to 80% above the full Boltzmann equation in our tests.", "The wire is a square one along c, the best of three directions at right angles, whose walls scatter every electron diffusely. Wires in other directions may differ: in our two tests on cubic metals, they gave up to 7% more in NiAl, and about twice as much in ReO₃.", "The mean free path isn't scaled to the converged plasma energy, and its convergence with the mesh for the Fermi surface wasn't checked. With an eighth of the points on the mesh for the Fermi surface, the resistivity comes out within 1%, and the wire's differs by under 1%. The full mesh's density of states is within 3% of the converged one. The phonons' own mesh wasn't refined. At q = (0, 0, 0.5), q = (0, 1, 0.5) and q = (0.5, 0.5, 0) in the reciprocal axes of the cell that is given, where a distortion would double the primitive cell, the phonons are merely interpolated, so an instability there could be missed."]}, "run_times": {"this_property": ["r²SCAN single point, 2 runs (8 atoms): 16 s (72 k-points) and 24 s (540 k-points) on 4 vCPUs.", "r²SCAN relaxation, 2 runs (8 atoms, 5 steps): 26 s (540 k-points) and 50 s (240 k-points) on 4 vCPUs.", "r²SCAN DFPT electron–phonon coupling with its ground state, Boltzmann resistivity and Eliashberg equations (8 atoms, 324 k-points, 12-point q-mesh, 6,144-point fine k- and q-mesh): 71 min on 60 vCPUs (Intel Xeon).", "Together these used 71 vCPU-hours."]}}